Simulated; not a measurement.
{"formula": "La2ScSbO7", "space_group": "Imma", "property": "Seebeck coefficient against doping and temperature", "of": {"carriers": "electrons"}, "method": {"name": "Boltzmann equation at a constant relaxation time, on r²SCAN's bands with spin–orbit coupling", "program": "The DFT code and BoltzTraP2 26.3.1", "known_error": "In our only tests with gaps over 1 eV in r²SCAN, on three oxides and TiCoSb, whose gaps reach 2.2 eV, it fell short of all 14 measured coefficients, typically by a third."}, "notes": ["BoltzTraP2 interpolated the bands from 116 k-points that symmetry leaves distinct, and misses further points near the edges by about 2 meV.", "Each mass is that of one parabolic band with as many electrons and the same conductivity or Seebeck coefficient.", "The values without an axis are for grains of all orientations side by side.", "While one sign of carrier conducts, the coefficient depends on how the relaxation time changes with energy, and not on its length. The second set of values has scattering in proportion to the density of states, which in doped crystals missed measurements by more, nearly always falling short, and sometimes had the wrong sign.", "The highest power factor is sought among the dopings of 10¹⁷ to 10²¹ per cm³ that give the coefficient the carriers' own sign, and leave the Fermi level within 0.5 eV of the gap.", "Doping only moves the Fermi level in the static crystal's bands, which is crude at 10²¹ per cm³. Phonon drag and polarons are left out, and whether the crystal can be so doped or so heated isn't calculated.", "The remaining notes are on the crystal's structure and ground state.", "The gap in r²SCAN is typically 20 to 30% too narrow, by our tests."], "values": {"net_doping_per_cm3": [1e+18, 1e+19, 1e+20, 1e+21], "seebeck_coefficient_microvolt_per_K": {"300 K": [-430, -237, -83, -21], "600 K": [-522, -326, -147, -39], "900 K": [-578, -380, -193, -55]}, "seebeck_coefficient_with_scattering_by_density_of_states_microvolt_per_K": {"300 K": [-376, -188, -49, 5], "600 K": [-465, -270, -96, 7], "900 K": [-516, -320, -134, 4]}, "seebeck_coefficient_by_axis_microvolt_per_K": {"a": {"300 K": [-430, -237, -84, -23], "600 K": [-523, -327, -149, -43], "900 K": [-580, -383, -196, -58]}, "b": {"300 K": [-430, -237, -84, -23], "600 K": [-523, -326, -148, -44], "900 K": [-579, -382, -195, -62]}, "c": {"300 K": [-429, -237, -83, -17], "600 K": [-521, -325, -145, -32], "900 K": [-574, -377, -189, -45]}}, "conductivity_over_relaxation_time_1e18_per_ohm_m_s": {"300 K": [0.044, 0.44, 4.0, 25], "600 K": [0.04, 0.4, 3.7, 24], "900 K": [0.036, 0.36, 3.4, 22]}, "conductivity_over_relaxation_time_by_axis_1e18_per_ohm_m_s": {"a": {"300 K": [0.041, 0.4, 3.7, 24], "600 K": [0.038, 0.37, 3.5, 23], "900 K": [0.034, 0.34, 3.2, 21]}, "b": {"300 K": [0.042, 0.42, 3.8, 24], "600 K": [0.039, 0.38, 3.6, 24], "900 K": [0.035, 0.35, 3.3, 22]}, "c": {"300 K": [0.049, 0.49, 4.4, 25], "600 K": [0.045, 0.44, 4.1, 24], "900 K": [0.04, 0.4, 3.7, 22]}}, "fermi_level_above_the_conduction_band_bottom_eV": {"300 K": [-0.06, 0.0, 0.12, 0.44], "600 K": [-0.19, -0.06, 0.09, 0.43], "900 K": [-0.33, -0.15, 0.06, 0.41]}, "conductivity_mass_in_electron_masses": {"300 K": [0.64, 0.65, 0.71, 1.1], "600 K": [0.7, 0.7, 0.75, 1.2], "900 K": [0.77, 0.78, 0.83, 1.3]}, "seebeck_mass_in_electron_masses": {"300 K": [0.61, 0.61, 0.63, 0.69], "600 K": [0.62, 0.63, 0.64, 0.66], "900 K": [0.64, 0.64, 0.65, 0.62]}, "highest_power_factor_over_relaxation_time_1e10_W_per_m_K2_s": {"300 K": 3.1, "600 K": 8.1, "900 K": 13}, "doping_at_that_power_factor_per_cm3": {"300 K": 4e+19, "600 K": 1e+20, "900 K": 2e+20}, "seebeck_coefficient_at_that_power_factor_microvolt_per_K": {"300 K": -138, "600 K": -142, "900 K": -152}, "gap_of_these_bands_eV": 3.49}, "structure": {"cell": {"a": 7.535, "b": 7.59, "c": 10.664}, "sites": [["La", "4a", 0, 0, 0], ["La", "4c", 0.25, 0.25, 0.25], ["Sc", "4d", 0.25, 0.25, 0.75], ["Sb", "4b", 0, 0, 0.5], ["O", "4e", 0, 0.25, 0.1277], ["O", "4e", 0, 0.25, 0.4323], ["O", "4e", 0, 0.25, 0.8407], ["O", "16j", 0.1926, 0.0371, 0.6239]], "relaxed_in": "r²SCAN", "starting_structure": "a guess, made by putting other elements into another crystal's structure, and relaxing or resizing it with learned potentials"}, "ground_state": {"method": "r²SCAN", "program": "dft", "energy_above_hull_meV_per_atom": 0, "magnetic_order": "none"}, "notes_on_the_results": {"notes": ["The bands have a gap of 3.49 eV, against a gap of 3.48 eV without spin–orbit coupling. r²SCAN puts empty f bands too low and filled ones too high, so these results would be unreliable if the narrow f bands of La lay near a band edge, which this calculation doesn't tell.", "Within 0.3 eV of their bottom, the conduction bands have minima at Γ (one valley)."]}, "run_times": {"this_property": ["r²SCAN+SOC single point with band energies, 3 runs (22 atoms, 3×3×3 k-mesh): from 22 s (bands at 27 k-points) to 61 s (bands at 98 k-points) on 16 vCPUs (AMD EPYC), summing to 1.8 min.", "BoltzTraP2, band interpolation and Boltzmann transport (22 atoms, 14 bands, 116 irreducible k-points): 6 s on 4 vCPUs (AMD EPYC).", "BoltzTraP2, band interpolation and search for valleys (22 atoms, 14 bands, 116 irreducible k-points): 2 s on 4 vCPUs (AMD EPYC).", "Together these used 29 vCPU-minutes."]}}